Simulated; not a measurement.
{"reaction": "CoCp2 → CoCp + Cp", "what": "Loss of Cp from bis(cyclopentadienyl)cobalt as a radical, in the gas", "ligands": {"Cp": "cyclopentadienyl"}, "about": "Each species is calculated as one uncharged molecule in vacuum, in its lowest form found, whatever its form in a real solid, liquid or vapour. Molecules are chosen to fill series, and some have never been made.", "series": ["Loss of Cp from MCp2 as a radical, in the gas", "Loss of X from CoX2 as a radical, in the gas"], "method": {"program": "The DFT code, in Gaussian basis sets, with all electrons and scalar relativity (X2C).", "structures": "Shapes, conformers and spins were searched with the learned potential OrbMol-v2. The lowest few of each spin were then relaxed in PBE0-D3(BJ), which also gave the harmonic vibrations. That used x2c-TZVPPall on C and H, and the energies' basis on other atoms.", "energies": "Single points on those structures, each with a search for lower electronic states, in x2c-TZVPPall (quadruple zeta from K on) with added diffuse functions, and with no counterpoise correction. Open shells are unrestricted, and so is a singlet where that lowers it. Each species has the spin that is lowest in ωB97M-V, which is the main method. ωB97M(2) is a double hybrid. Its second-order term can fail badly for a partly filled d shell, above all in the first row.", "CCSD(T)": "On restricted Hartree–Fock orbitals, in x2c-TZVPPall, plus MP2's change on going to x2c-QZVPPall with added diffuse functions. Hf to Hg instead have cc-pwCVTZ-PP and cc-pwCVQZ-PP, with core potentials. The valence is correlated, with any shells just under it, and the rest is frozen. It isn't extrapolated to a complete basis. Where CCSD(T)'s reference wasn't Hartree–Fock's lowest determinant, both runs of MP2 kept that reference, by maximum overlap. ", "thermal_terms": "An ideal gas at 1 bar, of rigid rotors with PBE0-D3(BJ)'s unscaled harmonic vibrations. The entropy of modes under about 100 cm⁻¹ is damped by Grimme's formula. Only one conformer counts, so entropies and free energies of floppy molecules are rough. All the methods share these terms, and the spin–orbit shift.", "charges_and_bond_orders": "Intrinsic charges and spin populations come from the DFT code's own form of intrinsic atomic orbitals, and bond orders are Wiberg–Mayer indices in similar orbitals.", "spin_orbit_coupling": "Only degenerate radicals' first-order lowering is counted, from their PBE0 orbitals, or for a free atom from the DFT code's built-in PBE atom."}, "check_against_measurements": "This reaction counts as unchecked, as the check had too few cases like it. On 30 measured transition metals' bond enthalpies (nearly all to F, Cl or methyl, and none of them to Zr or Hf), ωB97M-V is off by a mean of 18 kJ/mol (4.8%), and passes the marks that were set beforehand.", "check_of_the_search": "Of 139 random reactions that were searched again, with 2.5 times the effort and other random starts, 0 of 263 species and 2 of 32 saddles came out over 4 kJ/mol lower. The largest fall in a barrier was 41 kJ/mol (13%). The reaction enthalpies moved by a mean of 0.1 kJ/mol (0.04%). That leaves out 1 whose repeat hadn't ended.", "doubts": ["Some of these results are doubtful; see the notes after them."], "products_less_reactants": {"enthalpy_at_298_K_kJ_per_mol": {"ωB97M-V": 347.8, "PBE0-D3(BJ)": 346.0, "r²SCAN-D4": 388.4, "ωB97M(2)": 456.6, "CCSD(T)": 413.0}, "agreement": "The 5 values agree on its sign. They span 111 kJ/mol, or 32% of ωB97M-V's.", "its_parts_kJ_per_mol": {"ωB97M-V electronic energy": 363.1, "spin–orbit shift": 2.1, "PBE0-D3(BJ) zero-point energy": -19.7, "heating to 298 K": 2.3}, "PBE0-D3(BJ)_entropy_at_298_K_J_per_mol_K": 197, "ωB97M-V_Gibbs_energy_at_1_bar_kJ_per_mol": {"298 K": 289, "500 K": 248, "700 K": 208}, "D3(BJ)_dispersion's_part_of_PBE0's_value_kJ_per_mol": 16.3}, "the_broken_bond_in_PBE0-D3(BJ)": {"ligand": "Cp", "binds": "by 5 of its 5 possible donor atoms", "distances_Å": {"Co–C": [2.072, 2.074, 2.117, 2.119, 2.133]}, "sum_of_those_bonds'_orders": 1.24, "ligand's_intrinsic_charge_e": -0.47, "ligand's_Bader_charge_e": -0.38, "electronic_energy_to_part_the_unrelaxed_fragments_kJ_per_mol": 381, "their_relaxation_afterwards_kJ_per_mol": {"the rest": -7, "the ligand": -11}}, "ceilings_on_the_rate": {"method": "A rough ceiling, as no path was searched: the equilibrium constant, times the rate at which the two products would rejoin if every collision of hard spheres 5 Å across did so, and at most kT/h. A barrier to rejoining, a change of spin or the need to line up makes the real rate lower, perhaps by powers of ten. It's the forward rate alone, in the high-pressure limit, so a small molecule at a reactor's pressure can be far slower, and a surface far faster. The rates aren't checked against measurements, and an error of 10 kJ/mol changes one 8-fold at 300 °C. The methods share their entropies, whose error can be tenfold too, and isn't in the spread.", "200 °C": {"log10_of_the_rate_per_s": {"PBE0-D3(BJ)": -18.0, "r²SCAN-D4": -22.7, "ωB97M(2)": -30.2, "CCSD(T)": -25.4}, "spread_across_methods_in_powers_of_ten": 12.2, "in_ωB97M-V": {"set_by": "the products' parting", "ΔH_kJ_per_mol": 347, "log10_of_the_prefactor_of_exp(−ΔH/RT)_per_s": 20.1}}, "300 °C": {"log10_of_the_rate_per_s": {"PBE0-D3(BJ)": -11.4, "r²SCAN-D4": -15.2, "ωB97M(2)": -21.5, "CCSD(T)": -17.5}, "spread_across_methods_in_powers_of_ten": 10.1, "in_ωB97M-V": {"set_by": "the products' parting", "ΔH_kJ_per_mol": 346, "log10_of_the_prefactor_of_exp(−ΔH/RT)_per_s": 20.0}}, "400 °C": {"log10_of_the_rate_per_s": {"PBE0-D3(BJ)": -6.7, "r²SCAN-D4": -10.0, "ωB97M(2)": -15.3, "CCSD(T)": -11.9}, "spread_across_methods_in_powers_of_ten": 8.6, "in_ωB97M-V": {"set_by": "the products' parting", "ΔH_kJ_per_mol": 345, "log10_of_the_prefactor_of_exp(−ΔH/RT)_per_s": 20.0}}}, "species": [{"species": "CoCp2", "name": "bis(cyclopentadienyl)cobalt", "formula": "C10H10Co", "spin": "doublet", "⟨S²⟩_in_ωB97M-V": 0.768, "spins_tried": ["doublet", "quartet"], "electronic_energies_of_other_low_spins_over_this_one_kJ_per_mol": {"quartet": {"ωB97M-V": 11.2, "PBE0-D3(BJ)": 14.5, "r²SCAN-D4": 54.6, "ωB97M(2)": 133.2}}, "starts_relaxed": {"by the learned potential": 66, "by DFT, until clearly higher": 2}, "in_PBE0-D3(BJ)": {"bonds_to_the_centre": [{"ligand": "Cp", "count": 2, "binds": "by 5 of its 5 possible donor atoms", "distances_Å": {"Co–C": [2.072, 2.074, 2.117, 2.119, 2.133]}, "sum_of_those_bonds'_orders": 1.24, "ligand's_intrinsic_charge_e": -0.47}], "angles_degrees": {"Cp–Co–Cp": [180]}, "centre's_charge_e": {"intrinsic": 0.94, "Bader": 0.75}, "centre's_intrinsic_spin_population": 0.89, "dipole_moment_D": 0.0, "highest_filled_level_eV": -4.39, "orbital_gap_eV": 3.19, "zero_point_energy_kJ_per_mol": 439.0, "entropy_at_298_K_J_per_mol_K": 394, "strongest_harmonic_infrared_bands_[cm⁻¹,km/mol]": [[801, 152], [848, 18], [1018, 22], [1043, 32], [1409, 25]], "atoms_Å": "Co 0.000 0.000 0.000; C 1.232 0.303 1.697; C 1.969 -0.342 0.699; C 1.959 0.498 -0.463; C 1.284 1.697 -0.147; C 0.759 1.543 1.156; H 1.006 -0.083 2.678; H 2.422 -1.319 0.766; H 2.431 0.266 -1.405; H 1.105 2.525 -0.814; H 0.144 2.259 1.679; C -1.231 -0.304 -1.697; C -0.759 -1.544 -1.156; C -1.285 -1.697 0.147; C -1.960 -0.497 0.462; C -1.969 0.342 -0.699; H -1.005 0.082 -2.679; H -0.144 -2.260 -1.679; H -1.106 -2.524 0.815; H -2.432 -0.265 1.405; H -2.421 1.319 -0.767"}}, {"species": "CoCp", "name": "(cyclopentadienyl)cobalt", "formula": "C5H5Co", "spin": "triplet", "⟨S²⟩_in_ωB97M-V": 2.016, "spins_tried": ["singlet", "triplet", "quintet"], "electronic_energies_of_other_low_spins_over_this_one_kJ_per_mol": {"quintet": {"ωB97M-V": 29.0, "PBE0-D3(BJ)": 12.0, "r²SCAN-D4": 13.9, "ωB97M(2)": 54.7}, "broken-symmetry singlet (a mixture of spins, with ⟨S²⟩ = 1.00 in ωB97M-V)": {"ωB97M-V": 55.7, "PBE0-D3(BJ)": 52.6, "r²SCAN-D4": 45.9, "ωB97M(2)": 42.3}}, "starts_relaxed": {"by the learned potential": 58, "by DFT, until clearly higher": 3}, "in_PBE0-D3(BJ)": {"bonds_to_the_centre": [{"ligand": "Cp", "count": 1, "binds": "by 5 of its 5 possible donor atoms", "distances_Å": {"Co–C": [2.081, 2.082, 2.082, 2.082, 2.082]}, "sum_of_those_bonds'_orders": 1.25, "ligand's_intrinsic_charge_e": -0.81}], "centre's_charge_e": {"intrinsic": 0.81, "Bader": 0.59}, "centre's_intrinsic_spin_population": 1.82, "dipole_moment_D": 2.8, "highest_filled_level_eV": -5.22, "orbital_gap_eV": 3.07, "zero_point_energy_kJ_per_mol": 214.0, "entropy_at_298_K_J_per_mol_K": 305, "strongest_harmonic_infrared_bands_[cm⁻¹,km/mol]": [[778, 19], [800, 128], [1012, 63], [1440, 6], [3249, 10]], "atoms_Å": "Co 0.000 0.000 0.000; C -0.441 -0.116 -2.031; C 0.966 0.022 -1.844; C 1.200 1.249 -1.155; C -0.062 1.869 -0.917; C -1.076 1.025 -1.458; H -0.935 -0.924 -2.549; H 1.723 -0.663 -2.194; H 2.166 1.655 -0.894; H -0.219 2.826 -0.444; H -2.135 1.233 -1.467"}}, {"species": "Cp", "name": "cyclopentadienyl radical", "formula": "C5H5", "smiles": "[CH]1C=CC=C1", "spin": "doublet", "⟨S²⟩_in_ωB97M-V": 0.767}], "notes_on_the_results": {"doubts": ["ωB97M-V's reaction energy is 65 kJ/mol below CCSD(T)'s 428 (both electronic), so the main value is unsure.", "The reaction energy by ωB97M(2) lies 68 kJ/mol outside the range of ωB97M-V, PBE0-D3(BJ) and r²SCAN-D4. Either side may be wrong, as where one determinant describes a species badly.", "In ωB97M-V the quartet of CoCp2 is only 11 kJ/mol higher, which is too little to be sure of its spin.", "CCSD(T) is unsure for CoCp2, whose T1 diagnostic is 0.043.", "The DFT code warned of CoCp in CCSD(T) (reference not lowest), so that method's value is less sure."]}, "run_times": ["search over shapes, conformers and spins, with the learned potential OrbMol-v2, 3 runs (10 to 21 atoms): 20 to 182 s each on 4 vCPUs (AMD EPYC).", "PBE0-D3(BJ) relaxations and vibrations, in the DFT code (21 atoms): 856 s on 8 vCPUs (AMD EPYC).", "single points in four functionals, with PBE0's charges and bond orders, in the DFT code, 2 runs (21 atoms): 537 to 561 s each on 8 vCPUs (AMD EPYC).", "PBE0-D3(BJ) relaxations and vibrations, in the DFT code, 2 runs (10 to 11 atoms): 28 to 832 s each on 4 vCPUs (AMD EPYC).", "single points in four functionals, with PBE0's charges and bond orders, in the DFT code, 4 runs (10 to 11 atoms): 54 to 515 s each on 4 vCPUs (AMD EPYC).", "CCSD(T) in a triple-zeta basis, and MP2 in a quadruple-zeta one, in the DFT code (21 atoms): 126 s on one H200.", "CCSD(T) in a triple-zeta basis, and MP2 in a quadruple-zeta one, in the DFT code, 2 runs (11 atoms): 901 to 2,127 s each on 16 vCPUs (AMD EPYC, Intel Xeon).", "CCSD(T) in a triple-zeta basis, and MP2 in a quadruple-zeta one, in the DFT code (10 atoms): 66 s on 8 vCPUs (AMD EPYC).", "PBE0-D3(BJ) single points of the two unrelaxed fragments, in the DFT code (11 atoms): 12 s on 8 vCPUs (AMD EPYC)."]}